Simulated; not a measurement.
{"formula": "TaCo2", "space_group": "P6_3/mmc", "property": "electric field gradients and quadrupole couplings", "method": {"name": "r²SCAN", "program": "dft", "known_error": "In our tests on 74 crystals, none a known magnet or with a U, 83 quadrupole couplings lay typically 10% from the measured ones, but small ones can be far off, and in four salts with nearly degenerate d orbitals Fe's Mössbauer splittings were mostly 1.6 to 3 times too large."}, "notes": ["The gradients are for atoms at rest. Vzz is the tensor's principal value of largest size. A coupling is the size of eQVzz/h, for the isotope's tabulated quadrupole moment Q (Stone, IAEA, INDC(NDS)-0833, 2021). A site's number counts its element's sites in the structure's order.", "Spin–orbit coupling is left out, which can move the gradients at and beside Ta. In our tests it moved some heavy elements' by next to nothing, and Bi's in Bi₂Se₃ by over half.", "The gradients are those of the magnetic state, whose order, uneven filling of the orbitals or slight distortion can give a site a gradient or an asymmetry that the structure's symmetry forbids. Where it makes a site's atoms differ, the largest is given. An NQR line leaves out the hyperfine field of that order, which would split it.", "The remaining notes are on the crystal's structure and ground state.", "r²SCAN puts the magnetic metals Cr, Fe and Co too low in energy beside many of their compounds, so one that has been made can seem unstable, most of all where that element is among its competing phases.", "r²SCAN can give a metal moments that are too large, or that the real one lacks, and can choose the wrong order."], "caution": "Some of these results are doubtful; see the notes after them.", "structure": {"cell": {"a": 4.775, "c": 15.626}, "sites": [["Ta", "4e", 0, 0, 0.0947], ["Ta", "4f", "1/3", "2/3", 0.1563], ["Co", "4f", "1/3", "2/3", 0.6246], ["Co", "6g", 0.5, 0, 0], ["Co", "6h", 0.8359, 0.6718, 0.25]], "relaxed_in": "r²SCAN", "starting_structure": "a calculated one from the Materials Project"}, "values": {"sites": {"Ta1": {"Vzz_1e21_V_per_m2": -0.74, "asymmetry": 0.0, "isotope": "181Ta", "quadrupole_coupling_size_MHz": 56.4, "highest_NQR_line_MHz": 12.1}, "Ta2": {"Vzz_1e21_V_per_m2": 0.57, "asymmetry": 0.0, "isotope": "181Ta", "quadrupole_coupling_size_MHz": 44.0, "highest_NQR_line_MHz": 9.44}, "Co1": {"Vzz_1e21_V_per_m2": -3.6, "asymmetry": 0.0, "Vzz_axis": "along c", "isotope": "59Co", "quadrupole_coupling_size_MHz": 36.6, "highest_NQR_line_MHz": 7.84}, "Co2": {"Vzz_1e21_V_per_m2": -3.92, "asymmetry": 0.08, "Vzz_axis": "at 35° to its shortest bond (to Co)", "isotope": "59Co", "quadrupole_coupling_size_MHz": 39.8, "highest_NQR_line_MHz": 8.53}, "Co3": {"Vzz_1e21_V_per_m2": -2.33, "asymmetry": 0.59, "Vzz_axis": "at right angles to c", "isotope": "59Co", "quadrupole_coupling_size_MHz": 23.7, "highest_NQR_line_MHz": 4.89}}}, "ground_state": {"method": "r²SCAN", "program": "dft", "energy_above_hull_meV_per_atom": 43, "magnetic_order": "ferromagnetic"}, "notes_on_the_results": {"notes": ["By Löwdin's projections, Co1's d orbitals hold 7.74 electrons, and dxy + dx²−y² − (dxz + dyz)/2 − dz² is −0.03, with z along the axis of Vzz; Co2's d orbitals hold 7.75 electrons, and dxy + dx²−y² − (dxz + dyz)/2 − dz² is −0.04, with z along the axis of Vzz; Co3's d orbitals hold 7.74 electrons, and dxy + dx²−y² − (dxz + dyz)/2 − dz² is 0.00, with z along the axis of Vzz. These counts move charge from anions to cations, so they compare only between sites with like neighbours, and to about 0.03 electron. A positive imbalance makes Vzz more positive, but uneven p orbitals, which aren't counted, often outweigh it.", "At Ta1 and Ta2, a coarser mesh of k-points may change the gradient by up to a quarter, or by 0.04 × 10²¹ V/m² where it is small.", "The remaining notes are on the crystal's structure and ground state.", "Another structure of this formula, one built by analogy in space group I4/mmm, lies 21 meV per atom below the crystal.", "Another structure of this formula, a measured one (COD 1525074) in space group Fd-3m, lies 9 meV per atom below the crystal."]}, "run_times": {"this_property": ["r²SCAN single point with electric field gradients, 2 runs (24 atoms, spin-polarised): 2.2 min (484 k-points) and 2.3 min (676 k-points) on 16 vCPUs (AMD EPYC).", "r²SCAN single point (24 atoms, 484 k-points, spin-polarised): 2.2 min on 16 vCPUs (AMD EPYC).", "Together these used 1.8 vCPU-hours."]}}